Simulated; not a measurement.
{"formula": "NiCr2Te6", "space_group": "P-31m", "property": "orbital make-up of the electronic states", "method": {"name": "r²SCAN+rVV10, with Löwdin's projections of the states", "program": "our DFT code", "known_error": "In our tests on 61 crystals, our DFT code and VASP agreed within 0.05 eV on a centre and 1 point on a share nine times in ten, but another choice of orbitals often changes a share by 10 to 60% of itself, and typically moves a centre by 0.1 eV, or by 0.3 for an early metal's d and 0.7 for a metal's p."}, "notes": ["Our DFT code projects the states on free atoms' orbitals, made orthogonal by Löwdin's method, and our own script averages over energy, so counts and shares are approximate.", "A shell's centre is the mean energy of the middle 80% of its filled states, over all its element's atoms, and its marks are the means around their 10% and 90% points. Its count includes its share of the bonds, so a formally empty shell has one too.", "Energies are from the Fermi level, and states are counted down to −12 eV, or −17 for Cr 3d, Te 5s and Te 5p. A shell may have gaps between its marks, so its centre is a mean and needn't be a level. Weight in a distant band can pull a mark far out, and the centre too.", "Densities of states are of both spins, and are converged to about 5%, except beside narrow peaks and in dips. Those at the Fermi level are averaged over about 0.1 eV, so beside a steep edge they take in its tail.", "The rest of the states lies in shells that aren't named, such as most elements' outer s, or in no orbital, as between the atoms. Most metals' empty p shells aren't projected on, so their neighbours' counts and shares take in part of that weight.", "These states are calculated without spin–orbit coupling, which would split Te 5p.", "The remaining notes are on the crystal's structure and ground state.", "r²SCAN+rVV10 can give a metal moments that are too large, or that the real one lacks, and can choose the wrong order."], "structure": {"cell": {"a": 6.731, "c": 5.836}, "sites": [["Ni", "1a", 0, 0, 0], ["Cr", "2c", "1/3", "2/3", 0], ["Te", "6k", 0.3222, 0, 0.2447]], "relaxed_in": "r²SCAN+rVV10", "starting_structure": "a calculated one from the Alexandria database"}, "values": {"filled_shells": {"Ni 3d": {"electrons_per_atom": 8.8, "centre_eV": -2.49, "lower_mark_eV": -3.7, "upper_mark_eV": -1.4}, "Cr 3d": {"electrons_per_atom": 4.9, "centre_eV": -1.94, "lower_mark_eV": -4.3, "upper_mark_eV": -0.8}, "Te 5s": {"electrons_per_atom": 1.9, "centre_eV": -11.17, "lower_mark_eV": -12.3, "upper_mark_eV": -8.0}, "Te 5p": {"electrons_per_atom": 4.3, "centre_eV": -2.81, "lower_mark_eV": -4.9, "upper_mark_eV": -0.7}}, "states_at_the_fermi_level_per_eV_per_atom": 0.41, "mean_states_per_eV_per_atom_in_ranges_from_the_fermi_level": {"−1.5 to 0 eV": 0.81, "−0.3 to 0 eV": 0.45, "0 to 0.3 eV": 0.37, "0 to 1.5 eV": 0.44}, "shares_at_the_fermi_level_percent": {"Te 5p": 74, "Cr 3d": 15, "Ni 3d": 6, "Te 5s": 1, "the rest": 3}, "states_at_the_fermi_level_per_eV_per_atom_of_its_element": {"Ni 3d": 0.23, "Cr 3d": 0.27, "Te 5s": 0.008, "Te 5p": 0.46}}, "ground_state": {"method": "r²SCAN+rVV10", "program": "our DFT code", "energy_above_hull_meV_per_atom": 39, "magnetic_order": "antiferromagnetic"}, "notes_on_the_results": {"notes": ["Within 1.5 eV of the Fermi level the density of states, per eV and atom and averaged over about 0.1 eV, is highest (1.54) at the lower end of that range. Within 1.5 eV of the Fermi level it is lowest (0.20) at the upper end of that range."]}, "run_times": {"this_property": ["Our DFT code, r²SCAN+rVV10 single point with density of states (18 atoms, 108 k-points, 726-point k-mesh for the density of states, spin-polarised): 74 s on 16 vCPUs (AMD EPYC)."]}}